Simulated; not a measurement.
{"formula": "YPt6Sb", "space_group": "P4/mmm", "property": "band gap", "method": {"name": "HSE06, without phonons or spin–orbit coupling, but for the values that name the coupling", "program": "dft", "known_error": "In our tests HSE06 closed several narrow gaps, of up to 0.3 eV, and an optical one of 0.75 eV. A zero can also be false where the real crystal has a lower symmetry."}, "values": {"band_gap_eV": 0.0, "band_gap_with_spin_orbit_eV": 0.0}, "structure": {"cell": {"a": 4.066, "c": 8.167}, "sites": [["Y", "1a", 0, 0, 0], ["Pt", "1c", 0.5, 0.5, 0], ["Pt", "1d", 0.5, 0.5, 0.5], ["Pt", "4i", 0, 0.5, 0.255], ["Sb", "1b", 0, 0, 0.5]], "relaxed_in": "r²SCAN", "starting_structure": "a calculated one from the Alexandria database"}, "ground_state": {"method": "r²SCAN", "program": "dft", "energy_above_hull_meV_per_atom": 67, "band_gap_eV": 0.0, "band_gap_with_spin_orbit_eV": 0.0, "magnetic_order": "none"}, "notes_on_the_results": {"notes": ["When HSE06 is made self-consistent with spin–orbit coupling, there is still no gap."]}, "run_times": {"this_property": ["HSE06 single point with band energies (8 atoms, 128 k-points, bands at 2 k-points): 18 s on 16 vCPUs (AMD EPYC).", "r²SCAN+SOC single point with band energies (8 atoms, 192 k-points, with a search for the band edges over many further k-points): 15 s on 16 vCPUs (AMD EPYC).", "HSE06+SOC single point with band energies (8 atoms, 128 k-points, bands at 2 k-points): 83 s on 32 vCPUs (AMD EPYC).", "Together these used 53 vCPU-minutes."]}}